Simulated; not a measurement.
{"formula": "AuCr3O8", "space_group": "C2/m", "property": "band gap", "method": {"name": "HSE06, without phonons or spin–orbit coupling, but for the values that name the coupling", "program": "dft", "known_error": "In our tests on 44 magnetic insulators of 3d metals, HSE06 missed the measured gap, mostly an edge of absorption, by 0.7 eV on average, and was usually too wide."}, "notes": ["Whether the gap is direct is judged in the zone of the magnetic cell, which is twice as large as the crystal's primitive cell and folds its bands.", "That is with the moments along c, and is only an estimate, since a magnet's band edges may be other states in the two methods.", "The remaining notes are on the crystal's structure and ground state.", "r²SCAN+U can choose the wrong magnetic order, or give one to a crystal that really has none."], "structure": {"cell": {"a": 8.612, "b": 5.435, "c": 7.961, "beta": 99.88}, "sites": [["Au", "2a", 0, 0, 0], ["Cr", "2c", 0, 0, 0.5], ["Cr", "4i", 0.3262, 0, 0.3013], ["O", "4i", 0.2108, 0, 0.4432], ["O", "4i", 0.2243, 0, 0.1069], ["O", "8j", 0.0609, 0.2509, 0.6744]], "relaxed_in": "r²SCAN+U (U = 1 eV on Cr)", "starting_structure": "a calculated one from the Materials Project"}, "values": {"band_gap_eV": 2.21, "gap_type": "indirect", "least_direct_gap_eV": 2.27, "band_gap_with_spin_orbit_eV": 2.11, "sizes_of_the_largest_moments_within_atomic_spheres_μB": {"Cr": 2.36}}, "ground_state": {"method": "r²SCAN+U", "program": "dft", "energy_above_hull_meV_per_atom": 60, "band_gap_eV": 1.33, "band_gap_with_spin_orbit_eV": 1.23, "magnetic_order": "antiferromagnetic"}, "notes_on_the_results": {"notes": ["The gap with spin–orbit coupling is HSE06's, less the 0.10 eV that the coupling takes from the gap in r²SCAN+U on this structure."]}, "run_times": {"this_property": ["HSE06 single point with band energies (24 atoms, 20 k-points, bands at 9 k-points, spin-polarised): 55 s on 16 vCPUs (AMD EPYC)."]}}